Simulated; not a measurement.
{"formula": "Cs3La2PaS6", "space_group": "C2/m", "property": "relaxed structure and formation energy", "method": {"name": "r²SCAN+rVV10", "program": "dft", "known_error": "On compounds of Pa to Cm in our tests, with or without rVV10, it missed over 50 measured formation enthalpies by 0.07 to 0.08 eV per atom and 147 volumes by 2.2% on average. Its competing phases and elements may have used any of our builds. Put on one zero, their energies agreed within 0.13 meV per atom in nine of ten, but about one magnetic run in fifty ended in another state."}, "notes": ["A learned potential took the relaxation's first steps, and DFT finished it. No distortion of lower symmetry was looked for, except any that an order of spins or orbitals brings, so the crystal may be unstable against one.", "The values with spin–orbit coupling rest on a further run, with no atom moved and the spins started along c. All the others leave it out. With Pa to Cm we haven't tested the coupling's effect on the formation energy against measurement, and it can differ much between functionals and between programs.", "The hull is built from a list of measured and predicted phases of these elements, in the same method. Most of those were relaxed by a learned potential and then loosely by DFT, which in a few left the potential's cell as it was.", "In our tests the cohesive energies of Th to Cm missed by up to 1 eV per atom.", "The states at the Fermi level are averaged over about 0.1 eV.", "A label such as Cs1 counts that element's sites, in the structure's order.", "The formation energy is relative to bcc Cs, double hcp La, tetragonal Pa and orthorhombic S₈.", "Our list of phases has no other structure of this formula, so none was compared.", "Few compounds of Pa have been made, so a missing competing phase is likelier than usual.", "A partly filled 5f shell has several states in r²SCAN, and a calculation can end in one that is up to 0.1 eV per atom above the lowest, with another gap and another ranking of the magnetic orders.", "The moments on protactinium are the spins alone, without the orbital moment, which opposes the spin and is usually as large or larger. The real moments on protactinium, and their order, may be quite different, or they may vanish.", "Protactinium has no stable isotope, so this crystal is radioactive.", "r²SCAN+rVV10 can give a metal moments that are too large, or that the real one lacks, and can choose the wrong order."], "structure": {"cell": {"a": 7.329, "b": 12.687, "c": 8.398, "beta": 106.89}, "sites": [["Cs", "2a", 0, 0, 0], ["Cs", "4g", 0, 0.33, 0], ["La", "4h", 0, 0.1666, 0.5], ["Pa", "2d", 0, 0.5, 0.5], ["S", "4i", 0.2446, 0, 0.6897], ["S", "8j", 0.2225, 0.3406, 0.6884]], "relaxed_in": "r²SCAN+rVV10", "before_relaxation": {"source": "a calculated one from the Alexandria database", "space_group": "C2/m", "cell": {"a": 7.384, "b": 12.786, "c": 8.454, "beta": 106.93}, "sites": [["Cs", "2a", 0, 0, 0], ["Cs", "4g", 0, 0.3304, 0], ["La", "4h", 0, 0.1664, 0.5], ["Pa", "2d", 0, 0.5, 0.5], ["S", "4i", 0.2452, 0, 0.6865], ["S", "8j", 0.2204, 0.3413, 0.6853]]}}, "values": {"formation_energy_eV_per_atom": -2.025, "energy_above_hull_meV_per_atom": 22, "cohesive_energy_eV_per_atom": 5.03, "band_gap_eV": 0.0, "states_at_fermi_level_per_eV_per_atom": 0.55, "unenhanced_sommerfeld_coefficient_mJ_per_K2_per_mol_of_atoms": 1.31, "density_g_per_cm3": 4.89, "volume_Å3_per_atom": 31.13, "magnetic_order": "antiferromagnetic", "kind_of_order_is_decided_in_this_method": true, "net_moment_μB_per_formula_unit": 0.0, "formation_energy_with_spin_orbit_eV_per_atom": -2.025, "band_gap_with_spin_orbit_eV": 0.0, "states_at_fermi_level_with_spin_orbit_per_eV_per_atom": 0.56, "dimensions_of_bonding": 3, "is_polar": false, "nearest_neighbours_Å": {"Pa–S": 2.78, "La–S": 2.92, "Cs–S": 3.46}, "neighbours": {"Cs1": "6 S (4 at 3.46 and 2 at 3.57 Å)", "Cs2": "6 S (2 at 3.46, 2 at 3.48 and 2 at 3.55 Å)", "La": "6 S (4 at 2.92 and 2 at 2.93 Å) [LaS₆ octahedron, angles 82 to 96°]", "Pa": "6 S (4 at 2.78 and 2 at 2.79 Å) [PaS₆ octahedron, angles 87 to 93°]", "S1": "1 Pa at 2.79 Å, 2 La at 2.93 Å and 3 Cs (2 at 3.48 and 1 at 3.57 Å)", "S2": "1 Pa at 2.78 Å, 2 La at 2.92 Å and 3 Cs (2 at 3.46 and 1 at 3.55 Å)"}, "lowest_mixture_of_other_formulas": [{"formula": "CsLaS2", "space_group": "P6_3/mmc", "share_of_atoms": 0.667, "formation_energy_eV_per_atom": -2.196, "structure_is_by_analogy": true}, {"formula": "Cs2PaS3", "space_group": "C2/m", "share_of_atoms": 0.25, "formation_energy_eV_per_atom": -1.747, "structure_is_by_analogy": true}, {"formula": "PaS", "space_group": "Fm-3m", "share_of_atoms": 0.083, "formation_energy_eV_per_atom": -1.753, "structure_is_by_analogy": true}], "energy_above_that_mixture_meV_per_atom": 22}, "notes_on_the_results": {"notes": ["Through its 6 S, La shares edges with 3 La and 3 Pa. Through its 6 S, Pa shares edges with 6 La. That count leaves out Cs.", "Its Fermi level lies about 0.4 eV above a gap of about 0.3 eV, with 2 electrons between them for every 24 atoms. r²SCAN puts the filled 5f levels of protactinium too high and the empty ones too low, which can close a gap."]}, "run_times": {"relaxation_and_ground_state": ["The learned potential PET-MAD, first guess at the structure, which DFT may not use (12 atoms): 12 s on 4 vCPUs (Intel Xeon).", "r²SCAN+rVV10 single point (12 atoms, 30 k-points, spin-polarised): 38 s on 4 vCPUs (Intel Xeon).", "r²SCAN+rVV10 single point, 15 runs: from 9 s (12 atoms, 160 k-points, spin-polarised, light settings) to 71 s (24 atoms, 147 k-points, spin-polarised) on 16 vCPUs, summing to 8.8 min.", "r²SCAN+rVV10 relaxation (12 atoms, 100 k-points, spin-polarised, 5 steps): 33 s on 16 vCPUs (AMD EPYC).", "r²SCAN+rVV10 single point with band energies (24 atoms, 147 k-points, bands at 120 k-points, spin-polarised): 61 s on 16 vCPUs (AMD EPYC).", "r²SCAN+rVV10 single point with density of states (24 atoms, 30 k-points, 240-point k-mesh for the density of states, spin-polarised): 2.4 min on 16 vCPUs (Intel Xeon).", "r²SCAN+rVV10+SOC single point with density of states (24 atoms, 30 k-points, 240-point k-mesh for the density of states): 3.4 min on 16 vCPUs (Intel Xeon).", "Together these used 4.3 vCPU-hours."]}}